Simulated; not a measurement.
{"material": "Au(111) on Si₃N₄(10−10) (β-silicon nitride structure)", "family": "metal films on covalent crystals", "design": {"metal": "Au(111)", "substrate": "Si3N4(10-10)"}, "interface": "Au(111) on Si₃N₄(10−10) (β-silicon nitride structure)", "metal_structure": "fcc", "model": "A clean film on a clean face, at 0 K. It is strained to a common cell with at least six of its atoms to a layer, and never to a smaller one or a multiple of that, even where the two lattices match, so it usually meets the face at many different sites. The work of adhesion is the work to part them, or twice the metal's surface energy if that is less. The contact angle follows from it by the Young–Dupré equation.", "method": "r²SCAN+rVV10 with PAW at 450 eV, in the DFT code. The learned potential PET-MAD searched for the face's reconstruction and the film's placing, and DFT relaxed the lowest that it found, with the ceramic's lower half held and the film's outer layers rigid. There is no dipole correction. Each material's crystal and surface energy, and an insulator's band edges, were calculated once beforehand, and aren't among this design's timed runs.", "check_against_measurements": {"summary": "This method failed its check. The work of adhesion was compared with published wetting, mostly read at second hand. Nearly all is of liquid drops, whose works were divided by 0.78, the median ratio of the liquids' measured tensions to the calculated surface energies. On 27 pairs, changes were 0.65 J/m² off, where 0.45 was allowed and predicting none gives 0.61, and the values were 0.7 J/m² too high on average, perhaps because the measured faces were oxidised. Changes of metal on one crystal were 0.44 off, against 0.70, and changes of crystal 0.92, against 0.36. The angle was not scored, and the height and the barrier are unchecked. Only six of the listed crystals were compared, and no film of Sb, Bi or a compound.", "properties": {}}, "caution": "Some of these results are doubtful; see the notes after them.", "work_of_adhesion_J_per_m2": 1.53, "work_to_part_J_per_m2": 1.53, "work_to_part_before_sides_relax_J_per_m2": 2.62, "work_to_part_by_PET_MAD_J_per_m2": 0.57, "given_back_as_sides_relax_J_per_m2": {"film": 0.32, "ceramic": 0.76}, "contact_angle_degrees": 76, "metal_surface_energy_J_per_m2": 1.22, "ceramic_surface_energy_mean_of_both_faces_J_per_m2": 2.86, "first_layer_above_highest_ceramic_atom_angstrom": 2.09, "first_layer_to_nearest_ceramic_atom": {"Au–Si": {"least_angstrom": 2.38, "mean_angstrom": 2.86, "film_atoms": 15, "film_atoms_near_the_least": 7, "near_means_within_angstrom": 0.35}, "Au–N": {"least_angstrom": 2.15, "mean_angstrom": 2.73, "film_atoms": 15, "film_atoms_near_the_least": 5, "near_means_within_angstrom": 0.35}}, "in_the_top_angstrom_of_a_cell_of_the_bare_face": "3 N and 3 Si", "area_angstrom2": 110.3, "film_principal_strains": [0.06, -0.0473], "angle_as_laid_between_film_shortest_in_plane_bond_and_face_shortest_repeat_degrees": 31.1, "k_mesh": [3, 2, 1], "electron_barrier_with_HSE06_edges_eV": 4.07, "ceramic_HSE06_gap_on_its_mesh_eV": 5.77, "barrier_range_over_the_middle_atoms_eV": 1.01, "barrier_definition": "The bulk's HSE06 conduction edge, lined up on the electrostatic potential at the slab's middle atoms, less the slab's r²SCAN+rVV10 Fermi level. The range is the span of those atoms' line-ups. That span is between single sites of a thin, relaxed slab, and isn't the mean's error. In 173 test designs the innermost atoms alone moved the mean by at most about 0.25 eV.", "bulk_HSE06_and_r2SCAN_edges_seconds_on_16_CPUs": 40, "structure_relaxed_by_PET_MAD": {"cell_angstrom": [[-7.595, 2.904, 0.0], [-7.595, -11.616, 0.0], [0.0, 0.0, 31.937]], "elements": ["Si", "Si", "Si", "Si", "Si", "N", "N", "N", "N", "N", "N", "N", "N", "N", "N", "N", "N", "N", "N", "N", "Si", "Si", "Si", "Si", "Si", "Si", "Si", "Si", "Si", "Si", "N", "N", "N", "N", "N", "N", "N", "N", "N", "N", "Si", "Si", "Si", "Si", "Si", "Si", "Si", "Si", "Si", "Si", "N", "N", "N", "N", "N", "N", "N", "N", "N", "N", "N", "N", "N", "N", "N", "Si", "Si", "Si", "Si", "Si", "Si", "Si", "Si", "Si", "Si", "N", "N", "N", "N", "N", "N", "N", "N", "N", "N", "N", "N", "N", "N", "N", "Si", "Si", "Si", "Si", "Si", "Si", "Si", "Si", "Si", "Si", "N", "N", "N", "N", "N", "N", "N", "N", "N", "N", "Si", "Si", "Si", "Si", "Si", "Si", "Si", "Si", "Si", "Si", "N", "N", "N", "N", "N", "N", "N", "N", "N", "N", "N", "N", "N", "N", "N", "Si", "Si", "Si", "Si", "Si", "Au", "Au", "Au", "Au", "Au", "Au", "Au", "Au", "Au", "Au", "Au", "Au", "Au", "Au", "Au", "Au", "Au", "Au", "Au", "Au", "Au", "Au", "Au", "Au", "Au", "Au", "Au", "Au", "Au", "Au", "Au", "Au", "Au", "Au", "Au", "Au", "Au", "Au", "Au", "Au", "Au", "Au", "Au", "Au", "Au", "Au", "Au", "Au", "Au", "Au", "Au", "Au", "Au", "Au", "Au", "Au", "Au", "Au", "Au", "Au"], "positions_angstrom": [[-14.492, -7.986, 6.013], [-6.897, -7.986, 6.013], [-6.897, -5.082, 6.013], [-6.897, 0.726, 6.013], [-6.897, -2.178, 6.013], [-10.948, -6.535, 5.623], [-10.948, -3.631, 5.623], [-3.353, -3.631, 5.623], [-10.948, -9.439, 5.623], [-3.353, -0.727, 5.623], [-6.223, -9.438, 5.5], [-6.223, -6.534, 5.5], [-6.223, -3.63, 5.5], [-6.223, 2.178, 5.5], [-6.223, -0.726, 5.5], [-8.542, -7.986, 6.26], [-8.542, -5.082, 6.26], [-8.542, -2.178, 6.26], [-8.542, -10.89, 6.26], [-8.542, 0.726, 6.26], [-9.547, -6.534, 6.452], [-9.547, -3.63, 6.452], [-9.547, -0.726, 6.452], [-9.547, -9.438, 6.452], [-1.952, -0.726, 6.452], [-12.309, -6.534, 6.474], [-4.714, -6.534, 6.474], [-4.714, -3.63, 6.474], [-12.309, -9.438, 6.474], [-4.714, -0.726, 6.474], [-12.858, -7.986, 7.446], [-5.263, -7.986, 7.446], [-5.263, -5.082, 7.446], [-5.263, 0.726, 7.446], [-5.263, -2.178, 7.446], [-9.944, -6.534, 8.165], [-9.944, -3.63, 8.165], [-9.944, -0.726, 8.165], [-9.944, -9.438, 8.165], [-2.349, -0.726, 8.165], [-10.021, -7.986, 9.063], [-10.021, -5.082, 9.063], [-10.021, -2.178, 9.063], [-2.426, 0.726, 9.063], [-2.426, -2.178, 9.063], [-13.014, -7.986, 9.233], [-5.419, -7.986, 9.233], [-5.419, -5.082, 9.233], [-5.419, 0.726, 9.233], [-5.419, -2.178, 9.233], [-6.279, -9.438, 9.655], [-6.279, -6.534, 9.655], [-6.279, -3.63, 9.655], [-6.279, 2.178, 9.655], [-6.279, -0.726, 9.655], [-8.632, -7.986, 10.09], [-8.632, -5.082, 10.09], [-8.632, -2.178, 10.09], [-8.632, -10.89, 10.09], [-8.632, 0.726, 10.09], [-11.47, -7.986, 10.01], [-11.47, -5.082, 10.01], [-3.875, -5.082, 10.01], [-3.875, 0.726, 10.01], [-3.875, -2.178, 10.01], [-7.807, -6.534, 10.495], [-7.807, -3.63, 10.495], [-7.807, -0.726, 10.495], [-7.807, -9.438, 10.495], [-7.807, 2.178, 10.495], [-11.249, -7.997, 11.726], [-11.231, -5.083, 11.728], [-3.646, -5.081, 11.724], [-3.652, 0.726, 11.73], [-3.652, -2.181, 11.729], [-7.564, -6.538, 12.231], [-7.593, -3.626, 12.19], [-7.571, -0.724, 12.231], [-7.562, -9.437, 12.23], [-7.599, 2.178, 12.198], [-10.418, -6.546, 12.182], [-10.417, -3.626, 12.191], [-2.818, -3.633, 12.168], [-10.41, -9.438, 12.172], [-2.835, -0.727, 12.193], [-12.778, -8.004, 12.547], [-12.762, -5.087, 12.553], [-5.183, -5.078, 12.526], [-5.186, 0.736, 12.542], [-5.186, -2.188, 12.539], [-13.604, -6.547, 12.973], [-6.007, -6.529, 12.97], [-6.06, -3.637, 12.95], [-6.072, 2.171, 12.975], [-6.014, -0.725, 12.966], [-9.007, -6.548, 13.186], [-8.997, -3.62, 13.195], [-9.016, -0.728, 13.188], [-9.007, -9.444, 13.184], [-1.417, -0.731, 13.198], [-9.015, -8.0, 14.13], [-9.06, -5.093, 14.098], [-9.048, -2.162, 14.137], [-9.065, -10.88, 14.116], [-1.484, -2.194, 14.121], [-13.7, -6.56, 14.78], [-6.102, -6.51, 14.779], [-6.448, -3.653, 14.628], [-6.465, 2.168, 14.662], [-6.114, -0.724, 14.764], [-14.207, -8.075, 15.706], [-6.621, -7.986, 15.709], [-6.634, -5.003, 15.698], [-6.62, 0.779, 15.703], [-6.578, -2.256, 15.637], [-9.41, -8.004, 15.846], [-9.458, -5.089, 15.788], [-9.397, -2.17, 15.859], [-9.436, -10.876, 15.821], [-1.84, -2.196, 15.831], [-10.412, -6.552, 16.007], [-10.408, -3.62, 16.02], [-2.741, -3.649, 16.194], [-10.354, -9.433, 16.148], [-2.805, -0.724, 16.026], [-12.72, -8.048, 16.647], [-12.7, -5.083, 16.633], [-5.146, -5.024, 16.66], [-5.115, 0.755, 16.59], [-5.088, -2.226, 16.526], [-7.95, -7.952, 16.651], [-8.018, -5.099, 16.621], [-7.906, -2.231, 16.632], [-7.979, -10.866, 16.64], [-7.98, 0.7, 16.65], [-12.085, -6.579, 16.124], [-4.49, -6.49, 16.127], [-4.216, -3.6, 17.066], [-11.807, -9.47, 17.057], [-4.492, -0.723, 16.057], [-4.065, -3.047, 19.348], [-8.409, 0.102, 18.888], [-5.436, -0.54, 19.466], [-5.394, -5.554, 19.36], [-10.094, -2.404, 19.376], [-7.4, -2.502, 18.834], [-7.17, -7.814, 19.079], [-11.261, -4.882, 19.391], [-8.233, -5.164, 18.877], [-8.2, -10.392, 18.847], [-12.88, -7.106, 19.444], [-9.963, -7.36, 19.352], [-10.155, -12.299, 19.32], [-14.15, -9.59, 19.423], [-11.31, -9.736, 19.336], [-5.307, -2.106, 21.753], [-2.213, -2.336, 21.602], [-6.867, 0.482, 21.741], [-6.936, -4.275, 21.31], [-3.845, -4.605, 21.79], [-8.278, -1.827, 21.502], [-8.289, -6.658, 21.571], [-5.372, -6.932, 21.719], [-9.783, -4.164, 21.688], [-9.802, -9.047, 21.673], [-6.92, -9.212, 21.583], [-11.336, -6.488, 21.773], [-11.357, -11.364, 21.75], [-8.373, -11.533, 21.534], [-12.858, -8.82, 21.787], [-6.78, -1.201, 24.07], [-3.742, -1.394, 24.07], [-0.704, -1.588, 24.07], [-8.299, -3.524, 24.07], [-5.261, -3.718, 24.07], [-2.223, -3.911, 24.07], [-9.818, -5.847, 24.07], [-6.78, -6.041, 24.07], [-3.742, -6.234, 24.07], [-11.337, -8.17, 24.07], [-8.299, -8.364, 24.07], [-5.261, -8.558, 24.07], [-12.856, -10.494, 24.07], [-9.818, -10.687, 24.07], [-6.78, -10.881, 24.07], [-3.742, -3.008, 26.437], [-8.299, -0.297, 26.437], [-5.261, -0.491, 26.437], [-5.261, -5.331, 26.437], [-9.818, -2.62, 26.437], [-6.78, -2.814, 26.437], [-6.78, -7.654, 26.437], [-11.337, -4.944, 26.437], [-8.299, -5.137, 26.437], [-8.299, -9.977, 26.437], [-12.856, -7.267, 26.437], [-9.818, -7.46, 26.437], [-9.818, -12.301, 26.437], [-14.375, -9.59, 26.437], [-11.337, -9.784, 26.437]]}, "structure_relaxed_by_DFT": {"cell_angstrom": [[-7.595, 2.904, 0.0], [-7.595, -11.616, 0.0], [0.0, 0.0, 31.937]], "elements": ["Si", "Si", "Si", "Si", "Si", "N", "N", "N", "N", "N", "N", "N", "N", "N", "N", "N", "N", "N", "N", "N", "Si", "Si", "Si", "Si", "Si", "Si", "Si", "Si", "Si", "Si", "N", "N", "N", "N", "N", "N", "N", "N", "N", "N", "Si", "Si", "Si", "Si", "Si", "Si", "Si", "Si", "Si", "Si", "N", "N", "N", "N", "N", "N", "N", "N", "N", "N", "N", "N", "N", "N", "N", "Si", "Si", "Si", "Si", "Si", "Si", "Si", "Si", "Si", "Si", "N", "N", "N", "N", "N", "N", "N", "N", "N", "N", "N", "N", "N", "N", "N", "Si", "Si", "Si", "Si", "Si", "Si", "Si", "Si", "Si", "Si", "N", "N", "N", "N", "N", "N", "N", "N", "N", "N", "Si", "Si", "Si", "Si", "Si", "Si", "Si", "Si", "Si", "Si", "N", "N", "N", "N", "N", "N", "N", "N", "N", "N", "N", "N", "N", "N", "N", "Si", "Si", "Si", "Si", "Si", "Au", "Au", "Au", "Au", "Au", "Au", "Au", "Au", "Au", "Au", "Au", "Au", "Au", "Au", "Au", "Au", "Au", "Au", "Au", "Au", "Au", "Au", "Au", "Au", "Au", "Au", "Au", "Au", "Au", "Au", "Au", "Au", "Au", "Au", "Au", "Au", "Au", "Au", "Au", "Au", "Au", "Au", "Au", "Au", "Au", "Au", "Au", "Au", "Au", "Au", "Au", "Au", "Au", "Au", "Au", "Au", "Au", "Au", "Au", "Au"], "positions_angstrom": [[-14.492, -7.986, 6.013], [-6.897, -7.986, 6.013], [-6.897, -5.082, 6.013], [-6.897, 0.726, 6.013], [-6.897, -2.178, 6.013], [-10.948, -6.535, 5.623], [-10.948, -3.631, 5.623], [-3.353, -3.631, 5.623], [-10.948, -9.439, 5.623], [-3.353, -0.727, 5.623], [-6.223, -9.438, 5.5], [-6.223, -6.534, 5.5], [-6.223, -3.63, 5.5], [-6.223, 2.178, 5.5], [-6.223, -0.726, 5.5], [-8.542, -7.986, 6.26], [-8.542, -5.082, 6.26], [-8.542, -2.178, 6.26], [-8.542, -10.89, 6.26], [-8.542, 0.726, 6.26], [-9.547, -6.534, 6.452], [-9.547, -3.63, 6.452], [-9.547, -0.726, 6.452], [-9.547, -9.438, 6.452], [-1.952, -0.726, 6.452], [-12.309, -6.534, 6.474], [-4.714, -6.534, 6.474], [-4.714, -3.63, 6.474], [-12.309, -9.438, 6.474], [-4.714, -0.726, 6.474], [-12.858, -7.986, 7.446], [-5.263, -7.986, 7.446], [-5.263, -5.082, 7.446], [-5.263, 0.726, 7.446], [-5.263, -2.178, 7.446], [-9.944, -6.534, 8.165], [-9.944, -3.63, 8.165], [-9.944, -0.726, 8.165], [-9.944, -9.438, 8.165], [-2.349, -0.726, 8.165], [-10.021, -7.986, 9.063], [-10.021, -5.082, 9.063], [-10.021, -2.178, 9.063], [-2.426, 0.726, 9.063], [-2.426, -2.178, 9.063], [-13.014, -7.986, 9.233], [-5.419, -7.986, 9.233], [-5.419, -5.082, 9.233], [-5.419, 0.726, 9.233], [-5.419, -2.178, 9.233], [-6.279, -9.438, 9.655], [-6.279, -6.534, 9.655], [-6.279, -3.63, 9.655], [-6.279, 2.178, 9.655], [-6.279, -0.726, 9.655], [-8.632, -7.986, 10.09], [-8.632, -5.082, 10.09], [-8.632, -2.178, 10.09], [-8.632, -10.89, 10.09], [-8.632, 0.726, 10.09], [-11.47, -7.986, 10.01], [-11.47, -5.082, 10.01], [-3.875, -5.082, 10.01], [-3.875, 0.726, 10.01], [-3.875, -2.178, 10.01], [-7.807, -6.534, 10.495], [-7.807, -3.63, 10.495], [-7.807, -0.726, 10.495], [-7.807, -9.438, 10.495], [-7.807, 2.178, 10.495], [-11.235, -7.981, 11.735], [-11.232, -5.077, 11.736], [-3.636, -5.078, 11.733], [-3.637, 0.733, 11.735], [-3.64, -2.176, 11.735], [-7.598, -6.528, 12.206], [-7.601, -3.628, 12.207], [-7.601, -0.722, 12.205], [-7.596, -9.432, 12.206], [-7.597, 2.178, 12.206], [-10.407, -6.531, 12.203], [-10.406, -3.624, 12.206], [-2.812, -3.627, 12.208], [-10.406, -9.43, 12.203], [-2.814, -0.723, 12.198], [-12.8, -7.983, 12.45], [-12.799, -5.077, 12.448], [-5.206, -5.078, 12.434], [-5.203, 0.737, 12.448], [-5.207, -2.171, 12.446], [-13.626, -6.53, 12.918], [-6.031, -6.526, 12.914], [-6.032, -3.63, 12.908], [-6.035, 2.184, 12.927], [-6.034, -0.714, 12.911], [-8.997, -6.528, 13.232], [-8.999, -3.623, 13.238], [-8.996, -0.722, 13.239], [-8.997, -9.426, 13.231], [-1.406, -0.725, 13.225], [-9.021, -7.974, 14.187], [-9.053, -5.078, 14.18], [-9.024, -2.173, 14.191], [-9.046, -10.888, 14.158], [-1.448, -2.171, 14.182], [-13.83, -6.532, 14.623], [-6.233, -6.517, 14.62], [-6.23, -3.638, 14.613], [-6.255, 2.186, 14.635], [-6.252, -0.704, 14.612], [-13.918, -7.978, 15.599], [-6.303, -7.975, 15.57], [-6.318, -5.075, 15.595], [-6.327, 0.734, 15.602], [-6.294, -2.169, 15.542], [-9.151, -7.973, 15.938], [-9.188, -5.076, 15.921], [-9.142, -2.174, 15.944], [-9.184, -10.877, 15.891], [-1.569, -2.173, 15.929], [-10.054, -6.533, 16.368], [-10.045, -3.611, 16.333], [-2.431, -3.633, 16.352], [-10.055, -9.421, 16.274], [-2.461, -0.714, 16.322], [-12.423, -7.989, 16.51], [-12.404, -5.07, 16.463], [-4.822, -5.071, 16.527], [-4.817, 0.738, 16.488], [-4.788, -2.161, 16.404], [-7.611, -7.963, 16.635], [-7.658, -5.073, 16.617], [-7.592, -2.186, 16.615], [-7.667, -10.857, 16.609], [-7.646, 0.722, 16.651], [-11.652, -6.524, 16.976], [-4.023, -6.545, 16.996], [-4.022, -3.599, 16.944], [-11.612, -9.435, 16.972], [-4.046, -0.72, 16.964], [-4.228, -3.077, 19.26], [-7.803, 0.478, 18.853], [-5.139, -0.367, 19.266], [-5.175, -5.758, 19.145], [-9.63, -1.784, 19.379], [-7.074, -2.401, 18.692], [-7.122, -8.04, 18.761], [-10.597, -4.413, 19.219], [-7.8, -5.109, 18.772], [-7.951, -10.717, 18.742], [-12.367, -6.596, 19.291], [-9.675, -7.111, 19.288], [-10.075, -12.488, 19.145], [-13.324, -9.233, 19.21], [-10.65, -9.683, 19.208], [-4.842, -1.767, 21.667], [-1.695, -2.106, 21.473], [-6.363, 0.877, 21.532], [-6.412, -3.993, 21.017], [-3.435, -4.303, 21.681], [-7.686, -1.523, 21.391], [-7.827, -6.332, 21.373], [-4.939, -6.649, 21.659], [-9.247, -3.794, 21.567], [-9.376, -8.72, 21.575], [-6.536, -8.884, 21.358], [-10.832, -6.084, 21.646], [-10.88, -11.083, 21.614], [-7.964, -11.247, 21.379], [-12.42, -8.382, 21.651], [-6.285, -0.885, 23.889], [-3.247, -1.078, 23.889], [-0.209, -1.272, 23.889], [-7.804, -3.208, 23.889], [-4.766, -3.401, 23.889], [-1.728, -3.595, 23.889], [-9.323, -5.531, 23.889], [-6.285, -5.725, 23.889], [-3.247, -5.918, 23.889], [-10.842, -7.854, 23.889], [-7.804, -8.048, 23.889], [-4.766, -8.241, 23.889], [-12.361, -10.177, 23.889], [-9.323, -10.371, 23.889], [-6.285, -10.565, 23.889], [-3.247, -2.692, 26.256], [-7.804, 0.019, 26.256], [-4.766, -0.175, 26.256], [-4.766, -5.015, 26.256], [-9.323, -2.304, 26.256], [-6.285, -2.498, 26.256], [-6.285, -7.338, 26.256], [-10.842, -4.628, 26.256], [-7.804, -4.821, 26.256], [-7.804, -9.661, 26.256], [-12.361, -6.951, 26.256], [-9.323, -7.144, 26.256], [-9.323, -11.984, 26.256], [-13.88, -9.274, 26.256], [-10.842, -9.468, 26.256]]}, "notes_on_the_results": {"warnings": ["The first layer's atoms have moved sideways against one another by 0.6 Å in rms, so that layer has turned or rearranged under the rest of the film, and the results are for that structure. In PET-MAD this placing takes 0.57 J/m² to part, against a median of 0.59 for all 16.", "The ceramic's top, from which the height is taken, is at its highest Si, and 0.29 Å above the bare face's. Of the atoms in its outer 1 Å, 9 of 15 Si have risen by 0.11 to 0.88 Å, 5 of 15 N have risen by 0.14 to 0.36 Å, 5 of 15 Si have sunk by 0.11 to 0.22 Å and 5 of 15 N have sunk by 0.18 to 0.30 Å. The rest have kept their heights within 0.1 Å."]}, "run_times": ["search of a film's placings with PET-MAD (200 atoms): 299 s on 16 vCPUs (AMD EPYC).", "r²SCAN+rVV10 relaxation of a slab, 7 runs (60 to 200 atoms): 130 to 4,420 s each on 16 vCPUs (AMD EPYC, Intel Xeon).", "r²SCAN+rVV10 levels of a slab (200 atoms): 351 s on 16 vCPUs (Intel Xeon)."]}